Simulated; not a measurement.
{"reaction": "SeHBr → Se + HBr", "what": "Reductive elimination of H–Br from bromohydridoselenium, in the gas", "about": "Each species is calculated as one uncharged molecule in vacuum, in its lowest form found, whatever its form in a real solid, liquid or vapour. Molecules are chosen to fill series, and some have never been made.", "series": ["Reductive elimination of H–Br from MHBr, in the gas", "Reductive elimination of H–X from SeHX, in the gas"], "method": {"program": "The DFT code, in Gaussian basis sets, with all electrons and scalar relativity (X2C).", "structures": "Shapes, conformers and spins were searched with the learned potential OrbMol-v2. The lowest few of each spin were then relaxed in PBE0-D3(BJ), which also gave the harmonic vibrations. That used x2c-TZVPPall on C and H, and the energies' basis on other atoms.", "energies": "Single points on those structures, each with a search for lower electronic states, in x2c-TZVPPall (quadruple zeta from K on) with added diffuse functions, and with no counterpoise correction. Open shells are unrestricted, and so is a singlet where that lowers it. Each species has the spin that is lowest in ωB97M-V, which is the main method. ωB97M(2) is a double hybrid.", "CCSD(T)": "On restricted Hartree–Fock orbitals, in x2c-TZVPPall, plus MP2's change on going to x2c-QZVPPall with added diffuse functions. Hf to Hg instead have cc-pwCVTZ-PP and cc-pwCVQZ-PP, with core potentials. The valence is correlated, with any shells just under it, and the rest is frozen. It isn't extrapolated to a complete basis.", "thermal_terms": "An ideal gas at 1 bar, of rigid rotors with PBE0-D3(BJ)'s unscaled harmonic vibrations. The entropy of modes under about 100 cm⁻¹ is damped by Grimme's formula. Only one conformer counts, so entropies and free energies of floppy molecules are rough. All the methods share these terms, and the spin–orbit shift.", "charges_and_bond_orders": "Intrinsic charges and spin populations come from the DFT code's own form of intrinsic atomic orbitals, and bond orders are Wiberg–Mayer indices in similar orbitals.", "spin_orbit_coupling": "Only degenerate radicals' first-order lowering is counted, from their PBE0 orbitals, or for a free atom from the DFT code's built-in PBE atom."}, "check_against_measurements": "This reaction counts as unchecked, as the check had too few cases like it. On 16 measured enthalpies of reductive elimination (of H2, CH4, SiH4 or a halogen, mostly from groups 13 and 14), ωB97M-V is off by a mean of 11 kJ/mol (3.7%), and passes the marks that were set beforehand.", "check_of_the_search": "Of 139 random reactions that were searched again, with 2.5 times the effort and other random starts, 0 of 263 species and 2 of 32 saddles came out over 4 kJ/mol lower. The largest fall in a barrier was 41 kJ/mol (13%). The reaction enthalpies moved by a mean of 0.1 kJ/mol (0.04%). That leaves out 1 whose repeat hadn't ended.", "doubts": ["Some of these results are doubtful; see the notes after them."], "products_less_reactants": {"enthalpy_at_298_K_kJ_per_mol": {"ωB97M-V": 153.3, "PBE0-D3(BJ)": 168.2, "r²SCAN-D4": 166.8, "ωB97M(2)": 159.8, "CCSD(T)": 150.4}, "agreement": "The 5 values agree on its sign. They span 18 kJ/mol, or 12% of ωB97M-V's.", "its_parts_kJ_per_mol": {"ωB97M-V electronic energy": 166.7, "spin–orbit shift": -12.1, "PBE0-D3(BJ) zero-point energy": -5.0, "heating to 298 K": 3.7}, "PBE0-D3(BJ)_entropy_at_298_K_J_per_mol_K": 100, "ωB97M-V_Gibbs_energy_at_1_bar_kJ_per_mol": {"298 K": 123, "500 K": 103, "700 K": 82}, "D3(BJ)_dispersion's_part_of_PBE0's_value_kJ_per_mol": 4.2}, "barrier": {"path": "One step, in the reactant's spin, in which a hydrogen moves from the centre to the ligand, which leaves. No other mechanism was searched, and one may be faster. No saddle in the product's spin was searched, nor the crossing to it, so the real rate may be higher or lower by powers of ten.", "search": "It's the lowest found in 16 tries with the learned potential OrbMol-v2, refined in PBE0-D3(BJ). It was followed downhill to both sides in PBE0-D3(BJ) too.", "check_against_measurements": "This reaction counts as unchecked, as the check had too few cases like it. A check on 9 measured activation energies (of β-hydride elimination from alkyls of B, Al and Ga, and of the decay of SiH4, Si2H6 and GeH4) missed its marks, as only 5 gave a saddle in PBE0. With ωB97M-V added for such saddles, 9 of the same cases give one, and ωB97M-V is off by a mean of 10 kJ/mol (6.3%), and most on Si2H6, whose saddle lies under its products. Its changes between like molecules are 83% off, and too few are clear for a verdict.", "notes": ["The saddle is a singlet, and leads to products of that spin or to their complex. Reaching the triplet product needs a change of spin, and a saddle in that spin may lie lower."], "from_the_separate_reactants_to_the_saddle_without_tunnelling": {"enthalpy_at_298_K_kJ_per_mol": {"ωB97M-V": 203.6, "PBE0-D3(BJ)": 201.2, "r²SCAN-D4": 191.7, "ωB97M(2)": 216.0}, "agreement": "The 4 values agree on its sign. They span 24 kJ/mol, or 12% of ωB97M-V's.", "no_value": {"CCSD(T)": "A species has opposed spins, which this run wasn't set up to hold."}, "its_parts_kJ_per_mol": {"ωB97M-V electronic energy": 211.2, "spin–orbit shift": 0.0, "PBE0-D3(BJ) zero-point energy": -8.0, "heating to 298 K": 0.5}, "PBE0-D3(BJ)_entropy_at_298_K_J_per_mol_K": 6, "ωB97M-V_Gibbs_energy_at_1_bar_kJ_per_mol": {"298 K": 202, "500 K": 201, "700 K": 201}, "D3(BJ)_dispersion's_part_of_PBE0's_value_kJ_per_mol": 0.1}, "saddle_in_PBE0-D3(BJ)": {"imaginary_wavenumber_cm⁻¹": 142, "breaking": [{"bond": "Se–H", "length_Å": 2.073, "order": 0.19}, {"bond": "Se–Br", "length_Å": 3.007, "order": 0.39}], "forming": [{"bond": "Br–H", "length_Å": 1.478, "order": 0.78}], "moving_hydrogen's_intrinsic_charge_e": 0.17, "centre's_intrinsic_charge_e": -0.04, "atoms_Å": "Se 0.000 0.000 0.000; H 1.633 -1.178 0.491; Br 2.943 -0.511 0.348"}}, "rates": {"method": "Transition-state theory for this one path, with no tunnelling or recrossing. It's capped where the step or its reverse would outrun the collisions of hard spheres 5 Å across. No saddle in the product's spin was searched, nor the crossing to it, so the real rate may be higher or lower by powers of ten. It's the forward rate alone, in the high-pressure limit, so a small molecule at a reactor's pressure can be far slower, and a surface far faster. The rates aren't checked against measurements, and an error of 10 kJ/mol changes one 8-fold at 300 °C. The methods share their entropies, whose error can be tenfold too, and isn't in the spread.", "200 °C": {"log10_of_the_rate_per_s": {"ωB97M-V": -9.2, "PBE0-D3(BJ)": -9.0, "r²SCAN-D4": -7.9, "ωB97M(2)": -10.6}, "spread_across_methods_in_powers_of_ten": 2.7, "in_ωB97M-V": {"set_by": "the saddle", "ΔH_kJ_per_mol": 203, "log10_of_the_prefactor_of_exp(−ΔH/RT)_per_s": 13.2}}, "300 °C": {"log10_of_the_rate_per_s": {"ωB97M-V": -5.2, "PBE0-D3(BJ)": -5.0, "r²SCAN-D4": -4.2, "ωB97M(2)": -6.4}, "spread_across_methods_in_powers_of_ten": 2.2, "in_ωB97M-V": {"set_by": "the saddle", "ΔH_kJ_per_mol": 203, "log10_of_the_prefactor_of_exp(−ΔH/RT)_per_s": 13.2}}, "400 °C": {"log10_of_the_rate_per_s": {"ωB97M-V": -2.4, "PBE0-D3(BJ)": -2.3, "r²SCAN-D4": -1.5, "ωB97M(2)": -3.4}, "spread_across_methods_in_powers_of_ten": 1.9, "in_ωB97M-V": {"set_by": "the saddle", "ΔH_kJ_per_mol": 202, "log10_of_the_prefactor_of_exp(−ΔH/RT)_per_s": 13.2}}}, "species": [{"species": "SeHBr", "name": "bromohydridoselenium", "formula": "HBrSe", "spin": "singlet", "starts_relaxed": {"by the learned potential": 8, "by DFT, until clearly higher": 3}, "in_PBE0-D3(BJ)": {"bonds_to_the_centre": [{"ligand": "H", "count": 1, "distances_Å": {"Se–H": 1.469}, "bond_order": 0.97, "relaxed_force_constant_N_per_m": 342, "ligand's_intrinsic_charge_e": 0.1}, {"ligand": "Br", "count": 1, "distances_Å": {"Se–Br": 2.31}, "bond_order": 0.99, "relaxed_force_constant_N_per_m": 231, "ligand's_intrinsic_charge_e": -0.13}], "angles_degrees": {"Br–Se–H": [94]}, "centre's_charge_e": {"intrinsic": 0.04, "Bader": 0.28}, "dipole_moment_D": 1.11, "highest_filled_level_eV": -6.94, "orbital_gap_eV": 4.32, "zero_point_energy_kJ_per_mol": 20.9, "entropy_at_298_K_J_per_mol_K": 275, "strongest_harmonic_infrared_bands_[cm⁻¹,km/mol]": [[314, 4], [756, 2], [2418, 4]], "atoms_Å": "Se 0.000 0.000 0.000; H 0.069 -1.352 0.569; Br 2.284 0.342 0.074"}}, {"species": "Se", "name": "selenium atom", "formula": "Se", "spin": "triplet", "⟨S²⟩_in_ωB97M-V": 2.003, "spins_tried": ["singlet", "triplet"], "electronic_energies_of_other_low_spins_over_this_one_kJ_per_mol": {"broken-symmetry singlet (a mixture of spins, with ⟨S²⟩ = 1.01 in ωB97M-V)": {"ωB97M-V": 37.3, "PBE0-D3(BJ)": 37.9, "r²SCAN-D4": 34.9, "ωB97M(2)": 42.4}}, "in_PBE0-D3(BJ)": {"centre's_intrinsic_spin_population": 2.0, "dipole_moment_D": 0.0, "highest_filled_level_eV": -6.86, "orbital_gap_eV": 2.66, "zero_point_energy_kJ_per_mol": 0.0, "entropy_at_298_K_J_per_mol_K": 177, "atoms_Å": "Se 0.000 0.000 0.000"}}, {"species": "HBr", "name": "hydrogen bromide", "formula": "HBr", "smiles": "Br", "spin": "singlet"}], "notes_on_the_results": {"doubts": ["In ωB97M-V, the saddle is a mixture of spins (⟨S²⟩ is 0.90, against 0.00 for a pure singlet), and its energy isn't corrected for that."]}, "run_times": ["search over shapes, conformers and spins, with the learned potential OrbMol-v2, 2 runs (2 to 3 atoms): 10 s each on 4 vCPUs (AMD EPYC).", "PBE0-D3(BJ) relaxations and vibrations, in the DFT code, 3 runs (1 to 3 atoms): 6 to 77 s each on 4 vCPUs (AMD EPYC).", "single points in four functionals, with PBE0's charges and bond orders, in the DFT code, 5 runs (1 to 3 atoms): 10 to 92 s each on 4 vCPUs (AMD EPYC).", "CCSD(T) in a triple-zeta basis, and MP2 in a quadruple-zeta one, in the DFT code, 4 runs (1 to 3 atoms): 3 to 16 s each on 4 vCPUs (AMD EPYC).", "search for the saddle point, with the learned potential OrbMol-v2 (3 atoms): 36 s on 4 vCPUs (Intel Xeon).", "PBE0-D3(BJ) saddle search and vibrations, in the DFT code (3 atoms): 362 s on 4 vCPUs (AMD EPYC)."]}